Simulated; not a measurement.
{"formula": "InAs", "space_group": "P6_3mc", "property": "orbital make-up of the electronic states", "method": {"name": "r²SCAN+rVV10, with Löwdin's projections of the states", "program": "our DFT code", "known_error": "In our tests on 61 crystals, our DFT code and VASP agreed within 0.05 eV on a centre and 1 point on a share nine times in ten, but another choice of orbitals often changes a share by 10 to 60% of itself, and typically moves a centre by 0.1 eV, or by 0.3 for an early metal's d and 0.7 for a metal's p."}, "notes": ["Our DFT code projects the states on free atoms' orbitals, made orthogonal by Löwdin's method, and our own script averages over energy, so counts and shares are approximate.", "A shell's centre is the mean energy of the middle 80% of its filled states, over all its element's atoms, and its marks are the means around their 10% and 90% points. Its count includes its share of the bonds, so a formally empty shell has one too.", "Energies are from the valence-band top, and states are counted down to −17 eV. A shell may have gaps between its marks, so its centre is a mean and needn't be a level. Weight in a distant band can pull a mark far out, and the centre too.", "The shares of the highest filled and the lowest empty state are means over any states that are degenerate with them. Those within 0.3 eV can differ, since a flatter band nearby can outweigh that state.", "The rest of the states lies in shells that aren't named, such as most elements' outer s, or in no orbital, as between the atoms.", "These states are calculated without spin–orbit coupling, which would split In 5p."], "caution": "Some of these results are doubtful; see the notes after them.", "structure": {"cell": {"a": 4.291, "c": 7.054}, "sites": [["In", "2b", "1/3", "2/3", 0], ["As", "2b", "1/3", "2/3", 0.3742]], "relaxed_in": "r²SCAN+rVV10", "starting_structure": "a calculated one from the Open Quantum Materials Database"}, "values": {"filled_shells": {"In 5s": {"electrons_per_atom": 1.0, "centre_eV": -5.92, "lower_mark_eV": -11.1, "upper_mark_eV": -3.3}, "In 5p": {"electrons_per_atom": 1.7, "centre_eV": null, "lower_mark_eV": null, "upper_mark_eV": -1.3}, "As 4s": {"electrons_per_atom": 1.5, "centre_eV": -10.69, "lower_mark_eV": -12.5, "upper_mark_eV": -7.3}, "As 4p": {"electrons_per_atom": 3.8, "centre_eV": -2.61, "lower_mark_eV": -5.6, "upper_mark_eV": -0.9}}, "shares_within_0.3_eV_of_the_valence_band_top_percent": {"As 4p": 88, "In 5p": 10, "the rest": 2}, "shares_within_0.3_eV_of_the_conduction_band_bottom_percent": {"In 5s": 53, "As 4s": 30, "As 4p": 12, "In 5p": 3, "the rest": 1}, "shares_of_the_highest_filled_state_percent": {"As 4p": 91, "In 5p": 6, "the rest": 2}, "shares_of_the_lowest_empty_state_percent": {"In 5s": 60, "As 4s": 34, "As 4p": 3, "In 5p": 1, "the rest": 1}}, "ground_state": {"method": "r²SCAN+rVV10", "program": "our DFT code", "energy_above_hull_meV_per_atom": 7, "magnetic_order": "none"}, "notes_on_the_results": {"notes": ["Part of In 5p lies far down, among the s bands, which pull its lower mark down to −10.8 eV, and can pull its centre too, which comes out at −4.17 eV, so neither is given as a value.", "At the conduction-band bottom the band is so light that few k-points lie near it, so the shares within 0.3 eV of it may be off by 10 points.", "The remaining notes are on the crystal's structure and ground state.", "The crystal lies 7 meV per atom above another structure of this formula, a measured one (COD 1537448) in space group F-43m.", "In r²SCAN+rVV10, a gap as narrow as this crystal's is often half the real one, or less."]}, "run_times": {"this_property": ["Our DFT code, r²SCAN+rVV10 single point with density of states (4 atoms, 256 k-points, 1,800-point k-mesh for the density of states): 10 s on 4 vCPUs (AMD EPYC)."]}}